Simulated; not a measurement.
{"formula": "C8H5NO2", "space_group": "P-1", "property": "Bader charges", "method": {"name": "r²SCAN+rVV10, with Bader's analysis of the density", "program": "our DFT code", "known_error": "In our tests on over 100 crystals, our DFT code's and VASP's mean charges of an element differed by 0.01 e in the median, and by about 0.3 e at most, in perchlorates, where our DFT code's match a calculation with all the electrons."}, "notes": ["Sites are numbered by element in the order of the structure's list, and are given only where an element's atoms differ by 0.05 e or more.", "A Bader charge is not an oxidation state: in a salt it's usually smaller, and in an alloy it also counts how the atoms share the space.", "Our own script averages the atoms' charges, and gives any maximum of the density on a bond between two like atoms of a non-metal or metalloid to those atoms.", "The remaining notes are on the crystal's structure and ground state.", "In a crystal of molecules, the gap in r²SCAN+rVV10 was typically 35 to 45% narrower than by G₀W₀ in our tests."], "values": {"mean_charges_e": {"C": 0.32, "H": 0.23, "O": -1.2, "N": -1.28}, "charges_of_unlike_sites_e": {"C1": -0.01, "C2": 0.02, "C3": 0.02, "C4": 0.11, "C5": -0.02, "C6": 0.6, "C7": 0.93, "C8": 0.92, "H1": 0.11, "H2": 0.11, "H3": 0.14, "H4": 0.11, "H5": 0.66}, "mean_basin_volumes_Å3": {"C": 9.5, "H": 4.8, "O": 16.5, "N": 21.9}}, "structure": {"cell": {"a": 3.657, "b": 7.132, "c": 12.333, "alpha": 95.21, "beta": 92.82, "gamma": 100.25}, "sites": [["C", "2i", 0.0114, 0.4616, 0.2121], ["C", "2i", 0.0613, 0.8937, 0.2899], ["C", "2i", 0.0767, 0.2635, 0.6553], ["C", "2i", 0.102, 0.4565, 0.6895], ["C", "2i", 0.1804, 0.5473, 0.1281], ["C", "2i", 0.2135, 0.9009, 0.1895], ["C", "2i", 0.2663, 0.5921, 0.6196], ["C", "2i", 0.2826, 0.7442, 0.1115], ["H", "2i", 0.0371, 0.6935, 0.7979], ["H", "2i", 0.0525, 0.0331, 0.3321], ["H", "2i", 0.182, 0.2306, 0.5765], ["H", "2i", 0.2539, 0.451, 0.0628], ["H", "2i", 0.4169, 0.061, 0.0842], ["O", "2i", 0.3213, 0.0729, 0.1577], ["O", "2i", 0.4405, 0.7934, 0.028], ["N", "2i", 0.4011, 0.7083, 0.5667]], "relaxed_in": "r²SCAN+rVV10", "starting_structure": "a measured one from the Crystallography Open Database"}, "ground_state": {"method": "r²SCAN+rVV10", "program": "our DFT code", "energy_above_hull_meV_per_atom": 336, "magnetic_order": "none"}, "notes_on_the_results": {"notes": ["The remaining notes are on the crystal's structure and ground state.", "Its volume ends 7% smaller than in the measured structure from which it began. The calculation leaves out thermal and zero-point expansion.", "Another structure of this formula, one from the Materials Project in space group P2_1/c, made of separate C₈H₅O₂N molecules whose atoms are bonded differently, lies 133 meV per atom below the crystal."]}, "run_times": {"this_property": ["Our DFT code, r²SCAN+rVV10 single point with Bader charges (32 atoms, 144 k-points): 19 s on 16 vCPUs (AMD EPYC)."]}}